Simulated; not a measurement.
{"formula": "Se", "space_group": "P3_221", "property": "Bader charges", "method": {"name": "r²SCAN+rVV10, with Bader's analysis of the density", "program": "our DFT code", "known_error": "In our tests on over 100 crystals, our DFT code's and VASP's mean charges of an element differed by 0.01 e in the median, and by about 0.3 e at most, in perchlorates, where our DFT code's match a calculation with all the electrons."}, "notes": ["A Bader charge is not an oxidation state: in a salt it's usually smaller, and in an alloy it also counts how the atoms share the space.", "Our own script averages the atoms' charges, and gives any maximum of the density on a bond between two like atoms of a non-metal or metalloid to those atoms.", "The remaining notes are on the crystal's structure and ground state.", "The gap in r²SCAN+rVV10 is typically 20 to 30% too narrow, by our tests."], "structure": {"cell": {"a": 7.771, "c": 4.859}, "sites": [["Se", "3a", 0.1286, 0, "2/3"], ["Se", "6c", 0.221, 0.6912, 0.0964]], "relaxed_in": "r²SCAN+rVV10", "starting_structure": "a calculated one from the Alexandria database"}, "values": {"mean_charges_e": {"Se": 0.0}, "mean_basin_volumes_Å3": {"Se": 28.2}}, "ground_state": {"method": "r²SCAN+rVV10", "program": "our DFT code", "energy_above_hull_meV_per_atom": 21, "magnetic_order": "none"}, "notes_on_the_results": {"notes": ["The remaining notes are on the crystal's structure and ground state.", "Another structure of this formula, a measured one (COD 9008579) in space group P3_221 too but with its atoms arranged differently, lies 21 meV per atom below the crystal."]}, "run_times": {"this_property": ["Our DFT code, r²SCAN+rVV10 single point with Bader charges (9 atoms, 180 k-points): 25 s on 4 vCPUs (AMD EPYC)."]}}